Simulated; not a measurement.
{"formula": "YRuAl", "space_group": "Pbcm", "property": "relaxed structure and formation energy", "method": {"name": "r²SCAN", "program": "dft", "known_error": "On alloys and other crystals with few anions or none in our tests, it missed measured formation enthalpies by 0.05 eV per atom and volumes by 1.5% on average. Its competing phases and elements may have used any of our builds. Put on one zero, their energies agreed within 0.13 meV per atom in nine of ten, but about one magnetic run in fifty ended in another state."}, "notes": ["A learned potential took the relaxation's first steps, and DFT finished it. No distortion of lower symmetry was looked for, except any that an order of spins or orbitals brings, so the crystal may be unstable against one.", "The hull is built from a list of measured and predicted phases of these elements, in the same method. Most of those were relaxed by a learned potential and then loosely by DFT, which in a few left the potential's cell as it was.", "In our tests the cohesive energies of 22 transition metals missed by 0.4 eV per atom on average, and a compound carries its elements' errors in proportion.", "The states at the Fermi level are averaged over about 0.1 eV.", "The formation energy is relative to hcp Y (ferromagnetic in r²SCAN, unlike the real metal; the moments lower that metal by about 40 meV per Y atom), hcp Ru and fcc Al."], "caution": "Some of these results are doubtful; see the notes after them.", "values": {"formation_energy_eV_per_atom": -0.585, "energy_above_hull_meV_per_atom": 19, "cohesive_energy_eV_per_atom": 5.25, "band_gap_eV": 0.0, "states_at_fermi_level_per_eV_per_atom": 0.64, "unenhanced_sommerfeld_coefficient_mJ_per_K2_per_mol_of_atoms": 1.52, "density_g_per_cm3": 6.17, "volume_Å3_per_atom": 19.47, "magnetic_order": "none", "dimensions_of_bonding": 3, "is_polar": false, "nearest_neighbours_Å": {"Ru–Al": 2.49, "Y–Ru": 2.83}, "neighbours": {"Y": "5 Ru at 2.83 to 3.15 Å, 6 Al (2 at 3.14, 2 at 3.29 and 2 at 3.40 Å) and 4 Y (2 at 3.56 and 2 at 3.65 Å)", "Ru": "4 Al (2 at 2.49 and 2 at 2.62 Å), 5 Y at 2.83 to 3.15 Å and 2 Ru at 3.22 Å", "Al": "4 Ru (2 at 2.49 and 2 at 2.62 Å), 2 Al at 2.85 Å and 6 Y (2 at 3.14, 2 at 3.29 and 2 at 3.40 Å) [distorted icosahedron]"}, "lowest_mixture_of_other_formulas": [{"formula": "Y6Ru5Al7", "space_group": "P6_3/mcm", "share_of_atoms": 0.6, "formation_energy_eV_per_atom": -0.647, "structure_is_by_analogy": true}, {"formula": "Y2Ru2Al", "space_group": "Immm", "share_of_atoms": 0.333, "formation_energy_eV_per_atom": -0.506, "structure_is_from": "OQMD"}, {"formula": "RuAl", "space_group": "Pm-3m", "share_of_atoms": 0.067, "formation_energy_eV_per_atom": -0.712, "structure_is_from": "the Materials Project"}], "energy_above_that_mixture_meV_per_atom": 19}, "structure": {"cell": {"a": 5.425, "b": 7.562, "c": 5.695}, "sites": [["Y", "4d", 0.1403, 0.0992, 0.25], ["Ru", "4d", 0.3645, 0.4798, 0.25], ["Al", "4c", 0.6123, 0.25, 0]], "relaxed_in": "r²SCAN", "before_relaxation": {"source": "a calculated one from the Alexandria database", "space_group": "Pbcm", "cell": {"a": 5.468, "b": 7.563, "c": 5.706}, "sites": [["Y", "4d", 0.1409, 0.1003, 0.25], ["Ru", "4d", 0.3618, 0.4771, 0.25], ["Al", "4c", 0.6159, 0.25, 0]]}}, "notes_on_the_results": {"notes": ["Another structure of this formula, one from OQMD in space group Pnma, lies 10 meV per atom below the crystal. That structure has a formation energy of −0.595 eV per atom and 18.9 Å³ per atom, and is listed with 12 atoms in its primitive cell. On its own mesh of k-points, that structure's gap is zero in r²SCAN.", "No lower state came from starting with parallel or opposed spins."]}, "run_times": {"relaxation_and_ground_state": ["The learned potential PET-MAD, first guess at the structure, which DFT may not use (12 atoms): 13 s on 4 vCPUs (Intel Xeon).", "r²SCAN single point, 7 runs (12 atoms): from 11 s (144 k-points, light settings) to 34 s (144 k-points, spin-polarised, light settings) on 4 vCPUs (Intel Xeon), summing to 2.5 min.", "r²SCAN single point, 4 runs: from 6 s (12 atoms, 144 k-points, spin-polarised, light settings) to 17 s (24 atoms, 72 k-points, spin-polarised, light settings) on 16 vCPUs, summing to 46 s.", "r²SCAN relaxation (12 atoms, 160 k-points, 8 steps): 14 s on 16 vCPUs (Intel Xeon).", "r²SCAN single point with band energies (12 atoms, 200 k-points, bands at 180 k-points): 15 s on 16 vCPUs (Intel Xeon).", "Together these used 31 vCPU-minutes."]}}